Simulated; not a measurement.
{"property": "migration barrier, by several methods", "host": "YOF", "host_structure": "rhombohedral", "defect": "interstitial B", "charge": 3, "unpaired_electrons": 0, "definition": "The highest point of the lowest path that was found on which the guest can travel without end in at least one direction, counted from the defect's lowest form (a form is a relaxed local minimum), at a fixed charge and spin. As for diffusion in equilibrium, the path needn't pass through that form, though a guest that starts there has to get out of it first. The guest may take a host atom's site while that atom stays beside it (within 3.3 Å for the lowest form, unless the path has a lower one, and about 4.7 Å on the way, or 0.3 Å more in the larger cell). It leaves out the energy to form the defect, and any trapping at others. That path is r²SCAN's, for travel within the (0 0 1) plane. A rough first look in r²SCAN tried the charges +3, +1 and −1. This one was taken as the lowest of those over part of the gap. It needn't be the stable one at a given Fermi level.", "in_every_method": "The structures are r²SCAN's, in fixed supercells on the host's r²SCAN lattice, and the other methods' values are at those. A method shares the doubts of those that it builds on. There is no zero-point, thermal or spin–orbit term, and the two functionals have no added dispersion term. The values are for supercells with no spin polarisation, and a state with opposite moments on two parts of the defect can be lower. A charged cell has a uniform background, and no correction, which would nearly cancel in a barrier.", "check_against_measurements": "The only measured barriers of interstitials in oxides were of H, Li and He in TiO₂, SnO₂ and In₂O₃. The methods agreed far better with each other than with those. The search can miss a lower form or path, which no later method would mend, and a measured barrier can include trapping or be along a harder direction.", "methods": [{"method": "r²SCAN", "program": "dft", "how": "Plane-wave PAW DFT, on the host's r²SCAN lattice, with the supercell fixed and all atoms free. Forms were relaxed from many starts and joined by climbing-image elastic bands, in r²SCAN at 420 eV, in 96 sites with one mean-value k-point. The search then went on from its low forms and hops in 288 sites with the Γ point. In all it took 113 relaxations and 104 bands in r²SCAN. r²SCAN's barrier is from single points on the deciding structures, at 520 eV with one mean-value k-point. Those runs were made earlier, and aren't among the times below.", "known_error": "It missed 5 measured barriers in oxides by 0.42 eV on average (at worst 1.16 too low).", "doubts": ["Some of these results are doubtful; see the notes after them."], "barrier_eV": 1.03, "notes_on_the_results": {"doubts": ["In r²SCAN a form with the displaced host atom further from the guest, or the host further rearranged, lies up to 0.2 eV below the lowest compact form. It isn't the zero here, so the barrier may be too low by that much, or the defect may break up before it travels.", "In r²SCAN the search met a form with two or more host atoms on other elements' sites, 1.2 eV under the path's top. It doesn't follow such forms, and a path through them could be lower."]}}, {"method": "HSE06", "program": "dft", "how": "r²SCAN's value, plus the change from r²SCAN to HSE06 in self-consistent single points, in 96 sites at 520 eV with one mean-value k-point.", "known_error": "It missed 5 measured barriers in oxides by 0.44 eV on average (at worst 1.17 too low).", "barrier_eV": 0.99}, {"method": "RPA+ on r²SCAN's orbitals", "program": "dft", "how": "r²SCAN's value, plus the change from r²SCAN to exact exchange with random-phase correlation and a local short-range correction, evaluated once on r²SCAN's orbitals. That is for the whole cell of 96 sites at 500 eV, without the cores' correlation, at the one k-point (½, ½, 0).", "known_error": "It missed 5 measured barriers in oxides by 0.47 eV on average (at worst 1.16 too low). Another k-point moved its change by up to 0.24 eV in a test with a small gap, and by 0.03 or less in four others.", "barrier_eV": 1.02, "each_run_with_its_scf": ["22.1 minutes on 32 vCPUs, with 22 GiB", "25.0 minutes on 32 vCPUs, with 22 GiB"]}, {"method": "RPA+ on HSE06's orbitals", "program": "dft", "how": "HSE06's value, plus the change from HSE06 to exact exchange with random-phase correlation and a local short-range correction, evaluated once on HSE06's orbitals. That is for the whole cell of 96 sites at 500 eV, without the cores' correlation, at the one k-point (½, ½, 0).", "known_error": "It missed 5 measured barriers in oxides by 0.47 eV on average (at worst 1.16 too low). Other k-points moved its change by up to 0.05 eV in five hops in Si and Ge.", "barrier_eV": 1.02, "each_run_with_its_scf": ["31.5 minutes on 32 vCPUs, with 28 GiB", "32.9 minutes on 32 vCPUs, with 28 GiB"]}, {"method": "CCSD(T) embedded in RPA+", "program": "dft", "how": "The value in RPA+ on HSE06's orbitals, plus the change when coupled cluster with singles, doubles and perturbative triples replaces it for 72 electrons on and around 1 B, 4 O and 5 Y, in the same cell and at the same k-point. It keeps about 8 to 11 virtual natural orbitals for each occupied one, with an MP2 correction for more. The rest of the crystal stays in RPA+.", "known_error": "It missed 5 measured barriers in oxides by 0.46 eV on average (at worst 1.13 too low). A larger region or more virtual orbitals moved it by up to 0.03 eV in five simple closed-shell hops.", "barrier_eV": 1.01, "each_run_with_its_scf_and_rpa": ["90.6 minutes on 32 vCPUs, with 39 GiB", "84.2 minutes on 32 vCPUs, with 37 GiB"]}], "warnings_in_those_runs": {"correlation_precision": "With these settings, the correlated method runs partly below double precision."}, "structures": {"about": "r²SCAN's places in the smaller cell, in Å, of the atoms near the change, at the minimum and then at the saddle, where like atoms are paired by nearness. The saddle needn't lie beside the minimum, so the arrows needn't show a single hop, and an atom's periodic image may be nearer to the guest than the place that is shown. A star marks CCSD(T)'s region.", "unit_cell_ang": [[3.796, 0.0, 0.0], [-1.898, 3.288, 0.0], [0.0, 0.0, 18.905]], "supercell_ang": [[-7.593, -4.384, -6.302], [0.0, 8.767, -6.302], [7.593, -4.384, -6.302]], "atoms": ["B* 0.00 0.00 0.00 → 0.53 -0.17 -0.07", "O* 0.81 -0.91 -0.64 → 0.84 -1.32 -0.88", "O* -0.39 1.16 -0.64 → 0.14 1.02 -0.68", "O* 3.17 -0.44 0.71 → 2.45 -0.21 0.56", "O* -0.55 -0.32 1.21 → -0.31 -0.45 1.05", "Y* 1.43 -1.60 1.52 → 1.35 -1.82 1.60", "Y* -0.80 -0.46 -2.23 → -0.80 -0.49 -2.14", "Y* 5.10 -1.47 1.24 → 5.19 -1.52 1.30", "Y* 3.21 -0.30 -1.56 → 3.13 -0.30 -1.64", "Y* 3.17 1.83 1.28 → 3.10 1.88 1.25", "Y -0.67 2.03 1.52 → -0.56 1.91 1.43", "Y 1.34 2.93 -1.56 → 1.38 2.94 -1.60", "F 1.20 0.69 -2.78 → 1.29 0.53 -2.88", "Y 1.28 -3.82 -1.64 → 1.27 -3.72 -1.60", "F 1.38 0.80 2.38 → 1.29 1.09 2.54", "O 1.20 2.96 0.71 → 1.24 3.02 0.66", "O 3.13 1.81 -0.98 → 3.19 1.83 -1.07", "F 3.20 -2.64 2.37 → 3.29 -2.52 2.33", "O 5.06 -1.45 -1.06 → 4.93 -1.38 -0.90", "F 5.10 0.78 2.29 → 4.88 0.61 2.09", "F -0.45 -2.56 -2.72 → -0.69 -2.63 -2.81", "O 1.33 -3.58 0.58 → 1.34 -3.74 0.66", "F -2.44 0.89 -2.72 → -2.41 0.91 -2.67", "F 2.78 -2.34 -2.41 → 3.02 -2.46 -2.51", "O -2.39 -1.38 -1.08 → -2.42 -1.36 -1.03", "O -2.44 2.94 0.58 → -2.36 2.85 0.50", "F -0.64 3.58 -2.41 → -0.64 3.46 -2.42", "Y -2.67 3.02 -1.64 → -2.70 3.03 -1.69", "Y -2.57 -1.48 1.26 → -2.52 -1.45 1.25"]}, "run_times": ["r²SCAN single point, in the DFT code, 2 runs (97 atoms): 8 to 12 s each on 16 vCPUs (AMD EPYC).", "HSE06 single point, in the DFT code, 2 runs (97 atoms): 60 to 71 s each on 16 vCPUs (AMD EPYC).", "RPA+ single point on r²SCAN's orbitals, in the DFT code, 2 runs (97 atoms): 1,325 to 1,502 s each on 32 vCPUs (AMD EPYC).", "RPA+ single point on HSE06's orbitals, in the DFT code, 2 runs (97 atoms): 1,893 to 1,977 s each on 32 vCPUs (AMD EPYC).", "CCSD(T) within RPA+ single point on HSE06's orbitals, in the DFT code, 2 runs (97 atoms): 5,052 to 5,438 s each on 32 vCPUs (AMD EPYC)."]}